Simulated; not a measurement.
{"property": "XPS core-level shifts at a defect", "host": "In₀.₅Ga₀.₅As, with In and Ga in alternate (001) planes (the real alloy is mostly random)", "formula": "InGaAs2", "space_group": "P-4m2", "defect": "Ir on a site of Ga", "symbol": "Ir_Ga(+2)", "charge": 2, "series": ["Core-level shifts of the host's atoms around a guest on a site of Ga in In₀.₅Ga₀.₅As, with In and Ga in alternate (001) planes (the real alloy is mostly random)"], "method": "Every value is calculated by DFT, and not measured, in the plane-wave PAW program VASP 6.6.1. The cell has 216 sites, on a lattice from r²SCAN in our DFT code, with one mean-value k-point, a cutoff of 410 eV, a finer grid for the density than usual and the PAW files As_GW, Ga_GW, In and Ir. The Ga that gets a hole has Ga_d_GW instead, whose d shell is in the valence, both with the hole and without, but not in the relaxation or the table of atoms. The In that gets a hole has In_d instead, whose d shell is in the valence, both with the hole and without, but not in the relaxation or the table of atoms. The start is the lowest state of this charge in an earlier search of many sites, shapes and spins, in r²SCAN and HSE06. Its relaxation is in the meta-GGA r²SCAN, as a closed shell. That state's bonds, charges and core levels are used to choose at most three atoms, within 5.5 Å of the defect. On that structure, r²SCAN, the screened hybrid HSE06 and the GGA PBEsol give each one's binding energy as the difference of two total energies (ΔSCF), without and with a whole core hole. Its electron leaves the cell, the valence electrons relax, and the atoms and the other core electrons are held. The hole has no spin, and there is no spin–orbit coupling. Such an energy holds a constant of the PAW file, so only its shift is given, from a reference in the same supercell. Our own code aligns each cell with the perfect one by its far atoms' core levels, and takes out the potential of a charged defect's images, as Kumagai and Oba's point charges (Phys. Rev. B 89, 195205) in the crystal's calculated static permittivity. Bader charges are from critic2, with the smooth valence density summed in the whole density's basins, so they can differ from all-electron ones. The warm-ups start from neutral atoms' density, which in a charged cell draws a harmless warning from VASP's mixer (BRMIX).", "definitions": "A positive shift is to a higher binding energy. It's that between two peaks of one sample, with one Fermi level, in the limit of few defects. A defect that moves the Fermi level also moves all the peaks together, which isn't counted. A charged defect's own potential is counted, with no screening by free carriers or by a nearby defect of the other sign. The initial-state part is from the Kohn–Sham core level in the ground state, and the screening part is the rest, which is negative where the electrons screen the hole better than at the reference. The final state is the one that an SCF with a closed shell reached, and there are no satellites, widths or intensities. Few atoms lie beside a dilute defect, so a shift doesn't show that its peak could be seen. A small v is a vacancy.", "lab_check": "This method missed its lab check, whose mark was a mean miss of 25%. On 36 shifts of a host's atom with one or two known bonds changed, r²SCAN's mean miss was 0.63 eV, or 56% of the measured shifts' mean size (59% in HSE06 and 52% in PBEsol). Of the 34 that were measured at 0.3 eV or more, it gave 33 the right sign and 1 almost no shift, but it gave the smaller shift of Si–H in silicon the wrong sign. All are lines of O, C, Si, Ge or As, so no metal's line was checked, and none was measured at a lone defect in a bulk crystal. They are of the same bond at a surface, at an interface or in a film, where its strain, screening and charge differ. Our shift was too large in 13 of the 14 where our defect was charged (mostly O–H), and too small in 15 of the 22 where it was neutral. On 6 shifts between two forms of a guest, mostly in heavily doped or implanted samples, r²SCAN's mean miss was 2.55 eV (89%), with every sign right. Most of that miss is from two shifts in SiO₂ between forms of opposite charge, which it made about 2.5 times too large.", "known_error": "In our tests in r²SCAN, a cell about twice as large moved 35 shifts at 16 charged defects by a mean 0.02 eV (1.5% of their mean size) and at most 0.08, and 12 shifts at 6 neutral ones by a mean 0.04 eV (6%) and at most 0.15, at a deep defect in silicon. A cutoff of 600 eV with harder PAW files for the light elements moved 20 shifts by a mean 0.01 eV (0.7%). Like atoms' core levels in the perfect cells differ by up to 0.04 eV, and mostly by under 0.01, so a shift of under 0.1 eV means little. Searching 47 defects again, with three times the random moves, found a state that was over 0.1 eV lower at 5 of their 154 stable charges (3%), all in oxides.", "notes": ["Ir's own line isn't given, as this defect is the reference for Ir's other forms in this crystal.", "With one k-point, atoms that should be alike beside a deep defect in silicon can differ in their places and shifts, and the most shifted of them is the one given. This host's narrow gap probably gives it the same error.", "This PAW file for As freezes the shallow 3d shell that holds the hole, which can put its shifts off, above all beside O or F. "], "lines": [{"line": "As 3d", "atom": "As2", "which": "the As whose bonds the defect changes most, or one of several such, which is on or near a site of its own, 2.4 Å from the nearest part of the defect", "neighbours_in_r²SCAN": "1 Ir at 2.37 Å, 1 Ga at 2.56 Å and 2 In at 2.70 Å", "Bader_charge_in_r²SCAN_e": -0.36, "against": "the line of As in the perfect crystal", "note": "With the hole the lowest empty level lies only 0.11 eV in r²SCAN and 0.04 eV in PBEsol above the highest filled one, at this k-point, and the far atoms feel only part of the charge that they do of a hole in the perfect crystal (70% in r²SCAN). So some charge may have fallen towards that hole, or another final state may lie close by, and this shift is less sure.", "shift_eV": {"r²SCAN": 0.66, "HSE06": 0.75, "PBEsol": 0.56}, "agreement_between_methods": "The three methods agree on the sign. They span 0.19 eV, or 29% of their mean size.", "parts_in_r²SCAN_eV": {"initial_state": 0.88, "screening": -0.22}, "alignment_and_images_included_in_r²SCAN_eV": 0.28, "reference_sites_in_r²SCAN": [{"neighbours": "2 Ga at 2.48 Å and 2 In at 2.63 Å", "Bader_charge_e": -0.69}]}, {"line": "In 3d", "atom": "In17", "which": "of the In at and around the defect, the one with the largest initial-state shift, which is on or near a site of its own, 4.2 Å from the nearest part of the defect", "neighbours_in_r²SCAN": "4 As at 2.61 to 2.70 Å", "Bader_charge_in_r²SCAN_e": 0.69, "against": "the line of In in the perfect crystal", "shift_eV": {"r²SCAN": 0.32, "HSE06": 0.37, "PBEsol": 0.28}, "agreement_between_methods": "The three methods agree on the sign. They span 0.09 eV, or 28% of their mean size.", "parts_in_r²SCAN_eV": {"initial_state": 0.39, "screening": -0.07}, "alignment_and_images_included_in_r²SCAN_eV": 0.27, "reference_sites_in_r²SCAN": [{"neighbours": "4 As at 2.63 Å", "Bader_charge_e": 0.71}]}, {"line": "Ga 2p", "atom": "Ga11", "which": "of the Ga at and around the defect, the one with the largest initial-state shift, which is on or near a site of its own, 4.2 Å from the nearest part of the defect", "neighbours_in_r²SCAN": "4 As at 2.46 to 2.56 Å", "Bader_charge_in_r²SCAN_e": 0.66, "against": "the line of Ga in the perfect crystal", "note": "With the hole the lowest empty level lies only 0.18 eV in PBEsol above the highest filled one, at this k-point. So some charge may have fallen towards that hole, or another final state may lie close by, and this shift is less sure.", "shift_eV": {"r²SCAN": 0.3, "HSE06": 0.35, "PBEsol": 0.26}, "agreement_between_methods": "The three methods agree on the sign. They span 0.09 eV, or 30% of their mean size.", "parts_in_r²SCAN_eV": {"initial_state": 0.37, "screening": -0.07}, "alignment_and_images_included_in_r²SCAN_eV": 0.27, "reference_sites_in_r²SCAN": [{"neighbours": "4 As at 2.48 Å", "Bader_charge_e": 0.68}]}], "structure_in_r²SCAN": {"shape": "One Ir lies on a 4-fold site of Ga, with 4 As at 2.37 to 2.38 Å.", "largest_force_eV_per_Å": 0.02, "triplet_above_the_closed_shell_at_this_structure_and_k_point_eV": 0.42, "nearest_and_most_shifted_atoms": {"columns": "atom, x, y and z (Å from the defect's middle), Bader charge (e), and initial-state shift (eV; As 3d, Ga 2p and In 3d) from its own site in the perfect crystal, or for one of the defect's own atoms from its reference. The initial-state shifts of Ga and In are rough here, with the d shell frozen, which has moved them by up to 0.6 eV, or more than their size", "rows": ["Ir1 0.000 0.000 0.000 -0.27 –", "As2 0.001 1.988 1.294 -0.36 +0.88", "As3 -2.012 0.021 -1.262 -0.38 +0.84", "As4 2.012 0.021 -1.262 -0.38 +0.84", "As5 0.001 -1.979 1.316 -0.38 +0.86", "In6 -2.058 -2.081 -2.944 +0.70 +0.42", "In7 2.059 -2.081 -2.944 +0.70 +0.42", "Ga8 0.001 -4.151 -0.022 +0.66 +0.38", "In9 2.061 2.114 -2.949 +0.69 +0.41", "In10 -2.060 2.114 -2.949 +0.69 +0.41", "Ga11 0.001 4.174 -0.032 +0.66 +0.38", "Ga12 -4.179 0.012 0.070 +0.66 +0.36", "Ga13 4.180 0.012 0.070 +0.66 +0.36", "In14 -2.100 -2.041 2.992 +0.69 +0.41", "In15 2.101 -2.041 2.992 +0.69 +0.41", "In16 -2.097 2.068 2.986 +0.69 +0.42", "In17 2.099 2.068 2.986 +0.69 +0.42"]}, "primitive_cell_Å": ["4.1530 0.0000 0.0000", "0.0000 4.1530 0.0000", "0.0000 0.0000 5.9224"], "supercell_matrix": [[3, -3, 0], [3, 3, 0], [0, 0, 3]], "nearest_image_Å": 17.6}, "run_times": ["r²SCAN relaxation in VASP, with core levels and a triplet's single point (216 atoms): 2,532 s on 16 vCPUs (Intel Xeon).", "r²SCAN relaxation of the perfect cell in VASP, with core levels (216 atoms): 1,506 s on 16 vCPUs (AMD EPYC).", "r²SCAN single point in VASP, and its Bader charges in critic2, 2 runs (216 atoms): 931 to 1,377 s each on 16 vCPUs (AMD EPYC, Intel Xeon).", "r²SCAN single points without a core hole and with each, in VASP, from a semilocal warm-up, 6 runs (216 atoms): 770 to 3,516 s each on 16 vCPUs (AMD EPYC).", "HSE06 single point without a core hole, in VASP, from a semilocal warm-up, 6 runs (216 atoms): 2,165 to 3,548 s each on 16 vCPUs (AMD EPYC, Intel Xeon).", "HSE06 single point with a core hole, in VASP, from a semilocal warm-up, 6 runs (216 atoms): 2,270 to 4,348 s each on 16 vCPUs (AMD EPYC, Intel Xeon).", "PBEsol single points without a core hole and with each, in VASP, from a semilocal warm-up, 6 runs (216 atoms): 593 to 1,661 s each on 16 vCPUs (AMD EPYC, Intel Xeon).", "PBEsol single point without a core hole, in VASP, from a semilocal warm-up (216 atoms): 262 s on 16 vCPUs (AMD EPYC)."]}